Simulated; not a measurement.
{"formula": "MgIn5Sn", "space_group": "P4/mmm", "property": "electric field gradients and quadrupole couplings", "method": {"name": "r²SCAN", "program": "dft", "known_error": "In our tests on 74 crystals, 83 quadrupole couplings of various elements lay typically 10% from the measured ones, and within 25% four times in five, though small ones can be far off."}, "notes": ["The gradients are for atoms at rest. Vzz is the tensor's principal value of largest size. A coupling is the size of eQVzz/h, for the isotope's tabulated quadrupole moment Q (Stone, IAEA, INDC(NDS)-0833, 2021). A site's number counts its element's sites in the structure's order.", "Spin–orbit coupling is left out, which can move the gradients at and beside In and Sn. In our tests it moved some heavy elements' by next to nothing, and Bi's in Bi₂Se₃ by over half.", "The remaining notes are on the crystal's structure and ground state.", "r²SCAN puts grey tin, the reference for Sn, about 0.1 eV per atom too far below white tin, the metal (against the real difference in Mehl et al., arXiv:2010.07168). So a metal's formation energy can be about 0.1 eV too high for each Sn atom, as our fit to measured intermetallics also finds, with a wide scatter. That changes its energy above the hull only where elemental Sn is a competing phase."], "caution": "Some of these results are doubtful; see the notes after them.", "values": {"sites": {"Mg": {"Vzz_1e21_V_per_m2": 0.06, "asymmetry": 0.0, "isotope": "25Mg", "quadrupole_coupling_size_MHz": 0.304, "highest_NQR_line_MHz": 0.091}, "In1": {"Vzz_1e21_V_per_m2": 4.5, "asymmetry": 0.0, "Vzz_axis": "along c", "isotope": "115In", "quadrupole_coupling_size_MHz": 84.0, "highest_NQR_line_MHz": 14.0}, "In2": {"Vzz_1e21_V_per_m2": -3.86, "asymmetry": 0.65, "Vzz_axis": "at right angles to c", "isotope": "115In", "quadrupole_coupling_size_MHz": 72.0, "highest_NQR_line_MHz": 11.6}, "Sn": {"Vzz_1e21_V_per_m2": 3.32, "asymmetry": 0.0}}}, "structure": {"cell": {"a": 4.495, "c": 9.184}, "sites": [["Mg", "1a", 0, 0, 0], ["In", "1c", 0.5, 0.5, 0], ["In", "4i", 0, 0.5, 0.2606], ["Sn", "1b", 0, 0, 0.5]], "relaxed_in": "r²SCAN", "starting_structure": "a calculated one from the Alexandria database"}, "ground_state": {"method": "r²SCAN", "program": "dft", "energy_above_hull_meV_per_atom": 63, "magnetic_order": "none"}, "notes_on_the_results": {"notes": ["At In2, a coarser mesh of k-points changes the gradient by 7%.", "By Löwdin's projections, In1's p orbital along the axis of Vzz holds 0.60 electrons, and the two across it 0.78 each on average; In2's p orbital along the axis of Vzz holds 0.69 electrons, and the two across it 0.63 each on average. These counts move charge from anions to cations, so they compare only between sites with like neighbours, and to about 0.03 electron. In our tests an imbalance of under 0.2 electron followed the gradient poorly.", "At Mg and Sn, a coarser mesh of k-points may change the gradient by up to a quarter, or by 0.04 × 10²¹ V/m² where it is small."]}, "run_times": {"this_property": ["r²SCAN single point with electric field gradients (7 atoms, 2,028 k-points): 11 s on 16 vCPUs (AMD EPYC).", "r²SCAN single point with electric field gradients (7 atoms, 980 k-points): 23 s on 4 vCPUs (AMD EPYC).", "r²SCAN single point (7 atoms, 486 k-points): 19 s on 4 vCPUs (AMD EPYC).", "Together these used 5.7 vCPU-minutes."]}}